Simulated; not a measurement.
{"formula": "MgCdTeSe", "space_group": "Cc", "property": "second-order optical susceptibility", "method": {"name": "r²SCAN perturbation theory to third order, for the electrons at low frequency with the ions held, on the structure from r²SCAN+rVV10", "program": "The DFT code, with our own scripts for the figures over directions", "known_error": "In our tests on 17 crystals with gaps over 1.5 eV in r²SCAN, a main entry was typically 15% from the one measured with infrared light and at worst 3 times it, in NaNO₂, and small entries were far rougher."}, "notes": ["The response has local fields but no excitons, and keeps r²SCAN's own gap, which is about 2.0 eV on its k-mesh, though a mesh can miss the band edges.", "d is half of χ⁽²⁾, in Voigt's notation with x along a, y along b and z normal to both. Symmetry, and Kleinman's at low frequency, gives the entries that aren't listed, and all change sign in the inverted crystal.", "A powder's d is Kurtz and Perry's root mean square over orientations, which ignores phase matching. The largest d is a size, without its sign.", "The values leave out spin–orbit coupling.", "The remaining notes are on the crystal's structure and ground state.", "The gap in r²SCAN+rVV10 is typically 20 to 30% too narrow, by our tests.", "With spin–orbit coupling a gap in r²SCAN+rVV10 is usually too narrow, so it needn't be nearer the real one than the gap without."], "values": {"powder_d_pm_per_V": 16.7, "largest_d_with_pump_and_harmonic_polarised_alike_pm_per_V": 23.2, "light_polarised_for_that_d": "at θ = 58° from z and φ = 0° from x", "d_pm_per_V": {"d32": -19.9, "d31": 19.5, "d11": 3.29, "d13": -1.55, "d12": -1.11, "d33": -0.27}, "refractive_indices_for_light_polarised": {"at θ = 70° from z and φ = 180° from x": 2.373, "along b": 2.376, "at θ = 20° from z and φ = 0° from x": 2.382}, "miller_ratio_pm_per_V": 0.166}, "structure": {"cell": {"a": 8.828, "b": 8.826, "c": 7.632, "beta": 125.17}, "sites": [["Mg", "4a", 0, 0.1096, 0], ["Cd", "4a", 0.0245, 0.3659, 0.4991], ["Te", "4a", 0.3841, 0.1302, 0.2493], ["Se", "4a", 0.3933, 0.3793, 0.7497]], "relaxed_in": "r²SCAN+rVV10", "starting_structure": "a calculated one from the Open Quantum Materials Database"}, "ground_state": {"method": "r²SCAN+rVV10", "program": "dft", "energy_above_hull_meV_per_atom": 74, "magnetic_order": "none"}, "notes_on_the_results": {"notes": ["Miller's ratio is the powder's d over the cube of the mean linear susceptibility. The run bounds its own numerical error at 0.01 pm/V in an entry of d."]}, "run_times": {"this_property": ["r²SCAN DFPT Raman tensors and χ⁽²⁾ with their ground state (8 atoms, 48 k-points, 294-point k-mesh for the density and further k-points of its own for the field's response): 11 min on 16 vCPUs (Intel Xeon)."]}}